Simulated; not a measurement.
{"formula": "Sc5MgNi4", "space_group": "P4/mmm", "property": "electric field gradients and quadrupole couplings", "method": {"name": "r²SCAN", "program": "our DFT code", "known_error": "In our tests on 74 crystals, 83 quadrupole couplings of various elements lay typically 10% from the measured ones, and within 25% four times in five, though small ones can be far off."}, "notes": ["The gradients are for atoms at rest. Vzz is the tensor's principal value of largest size. A coupling is the size of eQVzz/h, for the isotope's tabulated quadrupole moment Q (Stone, IAEA, INDC(NDS)-0833, 2021). A site's number counts its element's sites in the structure's order."], "caution": "Some of these results are doubtful; see the notes after them.", "structure": {"cell": {"a": 3.153, "c": 17.341}, "sites": [["Sc", "1a", 0, 0, 0], ["Sc", "2g", 0, 0, 0.1812], ["Sc", "2g", 0, 0, 0.3601], ["Mg", "1d", 0.5, 0.5, 0.5], ["Ni", "2h", 0.5, 0.5, 0.0905], ["Ni", "2h", 0.5, 0.5, 0.2738]], "relaxed_in": "r²SCAN", "starting_structure": "a calculated one from the Alexandria database"}, "values": {"sites": {"Sc1": {"Vzz_1e21_V_per_m2": -0.11, "asymmetry": 0.0, "Vzz_axis": "along c", "isotope": "45Sc", "quadrupole_coupling_size_MHz": 0.61, "highest_NQR_line_MHz": 0.131}, "Sc2": {"Vzz_1e21_V_per_m2": -0.17, "asymmetry": 0.0, "Vzz_axis": "along c", "isotope": "45Sc", "quadrupole_coupling_size_MHz": 0.879, "highest_NQR_line_MHz": 0.188}, "Sc3": {"Vzz_1e21_V_per_m2": 0.48, "asymmetry": 0.0, "Vzz_axis": "along c", "isotope": "45Sc", "quadrupole_coupling_size_MHz": 2.57, "highest_NQR_line_MHz": 0.551}, "Mg": {"Vzz_1e21_V_per_m2": -0.76, "asymmetry": 0.0, "isotope": "25Mg", "quadrupole_coupling_size_MHz": 3.67, "highest_NQR_line_MHz": 1.1}, "Ni1": {"Vzz_1e21_V_per_m2": 0.09, "asymmetry": 0.0, "isotope": "61Ni", "quadrupole_coupling_size_MHz": 0.357, "highest_NQR_line_MHz": 0.178}, "Ni2": {"Vzz_1e21_V_per_m2": 0.64, "asymmetry": 0.0, "isotope": "61Ni", "quadrupole_coupling_size_MHz": 2.5, "highest_NQR_line_MHz": 1.25}}}, "ground_state": {"method": "r²SCAN", "program": "our DFT code", "energy_above_hull_meV_per_atom": 5, "magnetic_order": "none"}, "notes_on_the_results": {"notes": ["At Sc1, a coarser mesh of k-points changes the gradient by 6%.", "The gradient at Ni1 and Ni2 is less sure than the known error says. In our repeats of gradients over 0.3 × 10²¹ V/m² that passed our other checks, our DFT code's and VASP's sizes differed by over a quarter at 17 of 48 sites of Ni and 12 of 44 of Ir, against 4% of all others.", "At Mg, Ni1 and Ni2, a coarser mesh of k-points may change the gradient by up to a quarter, or by 0.04 × 10²¹ V/m² where it is small."]}, "run_times": {"this_property": ["Our DFT code, r²SCAN single point with electric field gradients, 2 runs (10 atoms): 11 s (1,176 k-points) and 21 s (2,352 k-points) on 16 vCPUs (AMD EPYC)."]}}